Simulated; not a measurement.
{"formula": "CrN", "space_group": "P6_3/mmc", "property": "infrared spectrum", "method": {"name": "r²SCAN, from the harmonic vibrations at Γ and the Born charges, with those charges from Berry phases, and with the electronic permittivity in PBEsol+U (U = 2.8 eV on Cr)", "program": "dft", "known_error": "In our tests of r²SCAN on 200 measured infrared and Raman lines of 41 crystals, half of the frequencies were within 1.6% and nine in ten within 7%, soft ones worst, but no intensity was compared with a measurement; none of those tests was on a magnet."}, "notes": ["Only a few kinds of bond are examined in naming a mode's motion, so it may also stretch others.", "The magnetic order has less symmetry than the atoms, and the modes are averaged over its domains, so any splitting that it causes is left out.", "The lines are at their harmonic, transverse frequencies. Stability away from Γ wasn't calculated. Intensities are areas, averaged over directions and for a mole of the formula as it's written. A relative one has the largest as 100, and is null where symmetry forbids the line. Brackets give the direction of the field that is absorbed. Only the main shares of the kinetic energy are given.", "The remaining notes are on the crystal's structure and ground state.", "r²SCAN can choose the wrong magnetic order, or give one to a crystal that really has none."], "caution": "Some of these results are doubtful; see the notes after them.", "structure": {"cell": {"a": 2.863, "c": 4.983}, "sites": [["Cr", "2a", 0, 0, 0], ["N", "2c", "1/3", "2/3", 0.25]], "relaxed_in": "r²SCAN", "starting_structure": "a calculated one from the Open Quantum Materials Database"}, "values": {"infrared_active_lines": 2, "strongest_line_cm-1": 376, "its_intensity_km_per_mol": 1663, "total_intensity_km_per_mol": 2669, "highest_polar_longitudinal_frequency_cm-1": 653, "lines": [{"frequency_cm-1": 229, "symmetry": "E2u", "relative_intensity": null, "raman_active": false, "kinetic_energy": "Cr 100%"}, {"frequency_cm-1": 376, "symmetry": "A2u (∥ c)", "relative_intensity": 100, "raman_active": false, "kinetic_energy": "N 79%, Cr 21%", "motion": "stretches Cr–N"}, {"frequency_cm-1": 437, "symmetry": "B2u", "relative_intensity": null, "raman_active": false, "kinetic_energy": "Cr 100%"}, {"frequency_cm-1": 551, "symmetry": "E2g", "relative_intensity": null, "raman_active": true, "kinetic_energy": "N 100%"}, {"frequency_cm-1": 567, "symmetry": "E1u (⊥ c)", "relative_intensity": 60, "raman_active": false, "kinetic_energy": "N 79%, Cr 21%", "motion": "stretches Cr–N"}, {"frequency_cm-1": 661, "symmetry": "B1g", "relative_intensity": null, "raman_active": false, "kinetic_energy": "N 100%", "motion": "stretches Cr–N"}]}, "ground_state": {"method": "r²SCAN", "program": "dft", "energy_above_hull_meV_per_atom": 22, "magnetic_order": "antiferromagnetic"}, "notes_on_the_results": {"notes": ["HSE06 gave no electronic permittivity. The response to a field didn't converge with the k-points of our usual mesh, and no finer one was run. So PBEsol stood in for HSE06, with a U of 2.8 eV on Cr. In our tests PBEsol+U's value was 8 to 34% above HSE06's in seven magnets, and 81% in one with a narrow gap, so it doesn't compare well with another crystal's in HSE06.", "By symmetry, the optical modes are E2g, seen in Raman spectra alone; A2u + E1u, seen in infrared spectra alone; and B1g + B2u + E2u, seen in neither.", "The Born charges, as means over directions and each element's atoms, are 3.04 for Cr and −3.04 for N. A line's dipole needn't follow from the mean Born charges, since their principal values run from 2.39 to 4.34 for Cr and from −4.34 to −2.39 for N.", "The remaining notes are on the crystal's structure and ground state.", "The crystal lies 22 meV per atom above another structure of this formula, a measured one (COD 9016422) in space group Fm-3m.", "A non-collinear magnetic order, of which none was calculated, is likely to be lower.", "In its magnetic order, a distortion strains the crystal by up to 0.7% and shifts atoms by up to 0.06 Å, which is averaged out in the structure that is given.", "Without a U, the gap in r²SCAN of a compound with moments on an open d shell can be several times too narrow."]}, "run_times": {"this_property": ["r²SCAN finite-difference Γ-point phonons with their ground state (16 atoms, 150 k-points, spin-polarised): 4.2 min on 16 vCPUs (AMD EPYC).", "r²SCAN single point with Berry-phase polarisation, 8 runs (16 atoms, 448 k-points, spin-polarised): 68 s to 3.8 min each on 16 vCPUs (AMD EPYC), summing to 24 min.", "HSE06 single point (16 atoms, 54 k-points, spin-polarised): 22 s on 16 vCPUs (AMD EPYC).", "HSE06 DFPT permittivity and Born charges with their ground state (16 atoms, 54 k-points, spin-polarised): 23 min on 32 vCPUs (AMD EPYC).", "PBEsol+U single point, 2 runs (16 atoms, spin-polarised): 7 s (72 k-points) and 13 s (256 k-points) on 4 vCPUs (AMD EPYC).", "PBEsol+U single point with band energies, 2 runs (16 atoms, 256 k-points, spin-polarised): 9 s (bands at 57 k-points) and 16 s (bands at 96 k-points) on 16 vCPUs (AMD EPYC).", "PBEsol+U single point with band energies, 2 runs (16 atoms, 256 k-points, spin-polarised): 15 s (bands at 10 k-points) and 16 s (bands at 20 k-points) on 4 vCPUs (AMD EPYC).", "PBEsol+U DFPT permittivity and Born charges with their ground state, 2 runs (16 atoms, spin-polarised): 1.8 min (54 k-points) and 5.4 min (150 k-points, 1,440-point k-mesh for the field's response in a reduced basis) on 16 vCPUs (AMD EPYC).", "Together these used 22 vCPU-hours."]}}